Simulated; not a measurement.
{"formula": "C28H24Cu2N6O12", "space_group": "P-1", "property": "magnetic ground state among collinear orders", "method": {"name": "r²SCAN+rVV10", "program": "dft", "known_error": "On insulators without a U in our tests, it told rightly whether a magnet has a net moment or is an antiferromagnet in 124 of 135, missed measured ordered moments by 0.4 μB on average, and gave an order to 9 of 22 that really have none. Its competing phases and elements may have used any of our builds. Put on one zero, their energies agreed within 0.13 meV per atom in nine of ten, but about one magnetic run in fifty ended in another state."}, "notes": ["The formula unit of a net moment is CuC₁₄O₆N₃H₁₂.", "The moments are spins alone, and a site's is that within a sphere whose radius is about 0.4 of its atom's shortest bond.", "A label such as N2 counts that element's sites, in the structure's order.", "Without a U, the gap in r²SCAN+rVV10 of a compound with moments on an open d shell can be several times too narrow."], "caution": "Some of these results are doubtful; see the notes after them.", "structure": {"cell": {"a": 6.66, "b": 10.282, "c": 10.766, "alpha": 69.32, "beta": 80.74, "gamma": 76.44}, "sites": [["N", "2i", 0.0272, 0.1984, 0.2392], ["N", "2i", 0.2304, 0.5832, 0.1889], ["N", "2i", 0.4231, 0.3295, 0.3262], ["H", "2i", 0.0043, 0.076, 0.8942], ["H", "2i", 0.0035, 0.8779, 0.3473], ["H", "2i", 0.0756, 0.6923, 0.5747], ["H", "2i", 0.1351, 0.7308, 0.0104], ["H", "2i", 0.1805, 0.57, 0.9085], ["H", "2i", 0.237, 0.4496, 0.7054], ["H", "2i", 0.3201, 0.4145, 0.9196], ["H", "2i", 0.361, 0.0098, 0.8945], ["H", "2i", 0.3755, 0.9506, 0.4239], ["H", "2i", 0.3756, 0.983, 0.136], ["H", "2i", 0.4048, 0.8643, 0.6707], ["H", "2i", 0.4423, 0.2084, 0.7083], ["Cu", "2i", 0.3526, 0.4123, 0.1372], ["C", "2i", 0.0611, 0.82, 0.17], ["C", "2i", 0.0649, 0.7942, 0.3042], ["C", "2i", 0.1418, 0.7112, 0.1155], ["C", "2i", 0.1508, 0.6574, 0.3847], ["C", "2i", 0.1511, 0.6154, 0.5259], ["C", "2i", 0.2373, 0.5566, 0.3207], ["C", "2i", 0.2396, 0.4817, 0.5979], ["C", "2i", 0.3351, 0.4183, 0.3954], ["C", "2i", 0.3373, 0.3796, 0.5342], ["C", "2i", 0.4349, 0.1852, 0.0242], ["C", "2i", 0.4385, 0.2415, 0.6011], ["C", "2i", 0.4643, 0.8462, 0.4715], ["C", "2i", 0.4761, 0.7986, 0.6097], ["C", "2i", 0.4934, 0.026, 0.0583], ["O", "2i", 0.0141, 0.3333, 0.1887], ["O", "2i", 0.0318, 0.8652, 0.823], ["O", "2i", 0.0979, 0.1353, 0.3491], ["O", "2i", 0.307, 0.5025, 0.9454], ["O", "2i", 0.3653, 0.2615, 0.9149], ["O", "2i", 0.4615, 0.2298, 0.1158]], "relaxed_in": "r²SCAN+rVV10", "starting_structure": "a measured one from the Crystallography Open Database"}, "values": {"magnetic_order": "antiferromagnetic", "kind_of_order_is_decided_in_this_method": false, "net_moment_μB_per_formula_unit": 0.0, "site_moments_μB": {"N2": [0.05, -0.05], "N3": [0.06, -0.06], "Cu": [0.67, -0.67], "O6": [0.06, -0.06]}, "list_of_orders": [{"order": "spins opposed in none of the Cu–Cu pairs at 3.45 Å, none at 5.55 Å, all at 8.97 Å and none at 9.33 Å", "energy_meV_per_magnetic_atom": -0.8}, {"order": "spins opposed in none of the Cu–Cu pairs at 3.45 Å, all at 5.55 Å, none at 8.97 Å and none at 9.33 Å", "energy_meV_per_magnetic_atom": -0.8}, {"order": "spins opposed in none of the Cu–Cu pairs at 3.45 Å, none at 5.55 Å, none at 8.97 Å and all at 9.33 Å", "energy_meV_per_magnetic_atom": -0.8}, {"order": "spins opposed in none of the Cu–Cu pairs at 3.45 Å, all at 5.55 Å, all at 8.97 Å and all at 9.33 Å", "energy_meV_per_magnetic_atom": -0.8}, {"order": "spins opposed in all of the Cu–Cu pairs at 3.45 Å, none at 5.55 Å, all at 8.97 Å and none at 9.33 Å", "energy_meV_per_magnetic_atom": -0.3}, {"order": "the ground state's order (spins opposed in all of the Cu–Cu pairs at 3.45 Å, all at 5.55 Å, all at 8.97 Å and all at 9.33 Å)", "energy_meV_per_magnetic_atom": -0.2}, {"order": "parallel spins", "energy_meV_per_magnetic_atom": 0}]}, "ground_state": {"method": "r²SCAN+rVV10", "program": "dft", "energy_above_hull_meV_per_atom": 300}, "notes_on_the_results": {"notes": ["By their coarse meshes of k-points, the list's energies can be several meV off.", "The lowest orders that were compared lie within 1 meV per magnetic atom of each other, so in this method the crystal would order only below about 10 K, if at all, unless other pairs of spins couple more strongly.", "Some of its opposed spins lie within one molecule or ion, so they may only be paired there, with no long-range order.", "Its volume ends 5% smaller than in the measured structure from which it began. The calculation leaves out thermal and zero-point expansion.", "The magnetic order is undecided, since the lowest states are too close to rank with confidence. One of them has a net moment of 1.0 μB per formula unit, and the values are for another. Spins are opposed in all of the Cu–Cu pairs at 3.45 Å. The spins form alternating (110) layers, 2.8 to 3.1 Å apart.", "No state is clearly lower than this one, of those found from 17 collinear starts. The list's distances and energies, per Cu, are from rougher runs with fewer k-points, on the structure relaxed from parallel spins. With the full k-points, and relaxed only where that promised a gain, this state lies 0.2 meV per Cu below parallel spins. Relaxing this order promised next to no gain, so its structure is the one to which the parallel start relaxed. The gap depends on the order: in r²SCAN+rVV10 and on the same k-points, another state, with a net moment of 1.0 μB per formula unit, has a gap that is 0.07 eV narrower. The list leaves out further states, from −0.3 up."]}}